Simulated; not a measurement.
{"formula": "Mn2CrAl", "space_group": "Fm-3m", "property": "plasma frequency and Fermi velocity", "method": {"name": "r²SCAN", "program": "The DFT code and BoltzTraP2 26.3.1", "known_error": "In our tests on 28 metals, its plasma frequencies missed the measured ones by 13% in the median and were mostly too high, most of all in the magnets Fe and FeSn, at 1.7 and 2.6 times the measured."}, "notes": ["BoltzTraP2 interpolated the bands from 120 irreducible k-points. The sums over the Fermi surface are at 300 K, without spin–orbit coupling. The plasma frequency is Drude's, unscreened. All electrons are taken to have one mean free path λ, which isn't calculated. Correlations that make electrons heavier are left out.", "These are the figures of the magnetic order that is given, and can change much with that order.", "The remaining notes are on the crystal's structure and ground state.", "r²SCAN can give a metal moments that are too large, or that the real one lacks, and can choose the wrong order.", "r²SCAN's large moments on Mn made several metals' volumes over 5% too large in our tests."], "values": {"plasma_frequency_eV": 4.02, "rms_fermi_velocity_1e5_m_per_s": 3.52, "resistivity_times_mean_free_path_1e-16_ohm_m2": 12.3, "spin_polarisation_of_current_percent": 53}, "structure": {"cell": {"a": 6.139}, "sites": [["Mn", "8c", 0.25, 0.25, 0.25], ["Cr", "4a", 0, 0, 0], ["Al", "4b", 0.5, 0.5, 0.5]], "relaxed_in": "r²SCAN", "starting_structure": "a calculated one from the Materials Project"}, "ground_state": {"method": "r²SCAN", "program": "dft", "energy_above_hull_meV_per_atom": 0, "magnetic_order": "ferrimagnetic"}, "notes_on_the_results": {"notes": ["The mean plasma frequency is 3.51 eV for the majority spin and 1.95 eV for the minority spin, which add in squares. In these sums the two spins have 0.27 and 0.46 states per eV and atom, with root-mean-square velocities of 5.07 and 2.15 × 10⁵ m/s. With one relaxation time, the current's spin polarisation is 53%, in favour of the majority spin."]}, "run_times": {"this_property": ["r²SCAN single point with band energies, 3 runs (4 atoms, 15×15×15 k-mesh, spin-polarised): from 11 s (bands at 320 k-points) to 19 s (bands at 120 k-points) on 4 vCPUs, summing to 47 s.", "BoltzTraP2, band interpolation and Boltzmann transport, 2 runs (4 atoms, 8 bands): 11 s (120 irreducible k-points) and 12 s (56 irreducible k-points) on 4 vCPUs (Intel Xeon).", "Together these used 4.7 vCPU-minutes."]}}